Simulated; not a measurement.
{"formula": "TlSr2OsO6", "space_group": "P1", "property": "relaxed structure and formation energy", "method": {"name": "r²SCAN", "program": "our DFT code", "known_error": "On oxides and halides in our tests, it missed measured formation enthalpies by 0.07 eV per atom and volumes by 1% on average. Its competing phases and elements may have used any of our builds. Put on one zero, their energies agreed within 0.13 meV per atom in nine of ten, but about one magnetic run in fifty ended in another state."}, "notes": ["A learned potential took the relaxation's first steps, and DFT finished it. No distortion of lower symmetry was looked for, except any that an order of spins or orbitals brings, so the crystal may be unstable against one.", "The values with spin–orbit coupling rest on a further run, with no atom moved and the spins started along c. All the others leave it out. In our tests on six compounds, our DFT code and VASP differed by 0.01 eV per atom on average in the coupling's effect on the formation energy.", "The hull is built from a list of measured and predicted phases of these elements, in the same method. Most of those were relaxed by a learned potential and then loosely by DFT, which in a few left the potential's cell as it was.", "In our tests the cohesive energies of 22 transition metals missed by 0.4 eV per atom on average, and a compound carries its elements' errors in proportion.", "Without spin–orbit coupling, which lowers free atoms of Tl, Pb, Bi and Po, the cohesive energy is too high.", "A label such as Tl1 counts that element's sites, in the structure's order.", "Our list of phases has no other structure of this formula, so none was compared.", "Its two gaps alone don't show whether spin–orbit coupling has inverted the bands.", "The magnetic orders were compared without spin–orbit coupling, which is strong on Os, and can change which is lowest.", "r²SCAN can choose the wrong magnetic order, or give one to a crystal that really has none."], "caution": "Some of these results are doubtful; see the notes after them.", "structure": {"cell": {"a": 5.819, "b": 6.024, "c": 10.361, "alpha": 74.14, "beta": 89.49, "gamma": 62.23}, "sites": [["Tl", "1a", 0, 0, 0], ["Tl", "1a", 0.4726, 0.0559, 0.4208], ["Sr", "1a", 0.1177, 0.7036, 0.3837], ["Sr", "1a", 0.3385, 0.3051, 0.0439], ["Sr", "1a", 0.5529, 0.862, 0.7819], ["Sr", "1a", 0.8513, 0.2776, 0.6301], ["Os", "1a", 0.2003, 0.5723, 0.7077], ["Os", "1a", 0.6375, 0.6567, 0.1995], ["O", "1a", 0.0082, 0.8068, 0.816], ["O", "1a", 0.1363, 0.3035, 0.8119], ["O", "1a", 0.2304, 0.8599, 0.5873], ["O", "1a", 0.3311, 0.924, 0.2441], ["O", "1a", 0.3934, 0.3374, 0.5981], ["O", "1a", 0.4388, 0.4885, 0.2147], ["O", "1a", 0.4759, 0.8599, 0.0159], ["O", "1a", 0.5211, 0.4451, 0.816], ["O", "1a", 0.7595, 0.897, 0.1961], ["O", "1a", 0.8052, 0.4769, 0.3745], ["O", "1a", 0.8695, 0.7015, 0.5958], ["O", "1a", 0.901, 0.4538, 0.1248]], "relaxed_in": "r²SCAN", "before_relaxation": {"source": "a calculated one from the Alexandria database", "space_group": "R3", "cell": {"a": 6.044, "c": 16.36}, "sites": [["Tl", "3a", 0, 0, 0], ["Sr", "3a", 0, 0, 0.2245], ["Sr", "3a", 0, 0, 0.741], ["Os", "3a", 0, 0, 0.54], ["O", "9b", 0.0679, 0.4008, 0.1467], ["O", "9b", 0.088, 0.6802, 0.2823]]}}, "values": {"formation_energy_eV_per_atom": -1.912, "energy_above_hull_meV_per_atom": 66, "cohesive_energy_eV_per_atom": 5.0, "band_gap_eV": 0.16, "gap_is_direct": false, "least_direct_gap_eV": 0.21, "density_g_per_cm3": 7.22, "volume_Å3_per_atom": 15.3, "magnetic_order": "ferromagnetic", "kind_of_order_is_decided_in_this_method": false, "net_moment_μB_per_formula_unit": 1.0, "formation_energy_with_spin_orbit_eV_per_atom": -1.9, "band_gap_with_spin_orbit_eV": 0.09, "dimensions_of_bonding": 3, "is_polar": true, "nearest_neighbours_Å": {"Os–O": 1.79, "Sr–O": 2.42, "Tl–O": 2.47}, "neighbours": {"Tl1 and Tl2": "6 O at 2.47 to 2.99 Å [more O from 3.15 Å]", "Sr1 and Sr4": "7 O at 2.42 to 2.76 Å [more O from 3.34 Å]", "Sr2": "8 O (7 at 2.50 to 2.69 and 1 at 3.03 Å)", "Sr3": "7 O at 2.46 to 2.77 Å [2 more O at 3.34 to 3.43 Å]", "Os1": "6 O at 1.88 to 1.98 Å [OsO₆ octahedron, angles 86 to 94°]", "Os2": "6 O at 1.79 to 1.92 Å [OsO₆ octahedron, angles 81 to 100°]", "O1": "1 Os at 1.97 Å, 1 Tl at 2.48 Å and 3 Sr (1 at 2.53, 1 at 2.69 and 1 at 3.03 Å)", "O2, O3, O5 and O11": "1 Os at 1.88 to 1.98 Å, 3 Sr at 2.53 to 2.77 Å and 1 Tl at 2.56 to 2.72 Å", "O4 and O9": "1 Os at 1.88 to 1.92 Å, 2 Sr at 2.42 to 2.66 Å and 2 Tl (1 at 2.47 to 2.56 and 1 at 2.96 to 2.99 Å)", "O6": "1 Os at 1.84 Å, 2 Sr at 2.53 and 2.68 Å and 1 Tl at 2.81 Å", "O7": "1 Os at 1.92 Å, 2 Sr at 2.46 and 2.52 Å and 1 Tl at 2.48 Å", "O8": "1 Os at 1.89 Å, 3 Sr (1 at 2.53, 1 at 2.67 and 1 at 2.76 Å) and 1 Tl at 2.99 Å", "O10": "1 Os at 1.84 Å and 2 Sr at 2.55 and 2.75 Å", "O12": "1 Os at 1.79 Å and 1 Sr at 2.50 Å"}, "shortest_distances_of_other_pairs_Å": {"Sr–Os": 3.22, "Tl–Sr": 3.36, "Tl–Os": 3.58, "Sr–Sr": 3.69}, "lowest_mixture_of_other_formulas": [{"formula": "Sr11Os4O24", "space_group": "I4_1/a", "share_of_atoms": 0.709, "formation_energy_eV_per_atom": -2.4, "structure_is_from": "the Materials Project"}, {"formula": "Tl3OsO5", "space_group": "P3_1", "share_of_atoms": 0.245, "formation_energy_eV_per_atom": -0.978, "structure_is_by_analogy": true}, {"formula": "Tl2O3", "space_group": "Ia-3", "share_of_atoms": 0.045, "formation_energy_eV_per_atom": -0.783, "structure_is_from": "the Materials Project"}], "energy_above_that_mixture_meV_per_atom": 66}, "notes_on_the_results": {"notes": ["The crystal's relaxation began in space group R3 with 10 atoms in the primitive cell, and didn't keep that symmetry.", "Through its 6 O, each Tl shares faces with 2 Sr, edges with 3 Sr and 1 Os, and corners with 2 Tl (Tl–O–Tl 148 to 156°), 3 Sr and 4 Os. Through its 7 to 8 O, each Sr shares faces with 0 to 2 Tl and 0 to 2 Os, edges with 0 to 4 Tl, 1 to 4 Sr and 0 to 3 Os, and corners with 0 to 3 Tl, 5 to 8 Sr and 0 to 2 Os. Through its 6 O, Os1 shares faces with 2 Sr, edges with 6 Sr, and corners with 6 Tl. Through its 6 O, Os2 shares a face with 1 Sr, edges with 2 Tl and 2 Sr, and corners with 2 Tl and 4 Sr.", "The formation energy is relative to hcp Tl, fcc Sr (ferromagnetic in r²SCAN, unlike the real metal; the moments lower that metal by about 8 meV per Sr atom), hcp Os and O₂ molecules.", "The magnetic order is undecided, since the lowest states are too close to rank with confidence.", "The band gap is indirect, from a point near k = (0.26, 0.4, −0.22) to a point near k = (0, 0.22, 0.46). Both edges of the gap belong to the majority spin. The least direct gap within one spin lies at a point near k = (0.07, 0.28, 0.55). Here k is in the reciprocal axes of the conventional cell.", "Without a U, the gap in r²SCAN of a compound with moments on an open d shell can be several times too narrow."]}, "run_times": {"relaxation_and_ground_state": ["The learned potential PET-MAD, first guess at the structure, which DFT may not use (10 atoms): 12 s on 4 vCPUs (Intel Xeon).", "Our DFT code, r²SCAN single point, 9 runs (10 atoms): from 12 s (196 k-points, light settings) to 30 s (256 k-points, spin-polarised, light settings) on 4 vCPUs (Intel Xeon), summing to 3.4 min.", "Our DFT code, r²SCAN single point, 22 runs (spin-polarised): from 12 s (20 atoms, 98 k-points, light settings) to 17 min (40 atoms, 256 k-points) on 16 vCPUs, summing to 32 min.", "Our DFT code, r²SCAN relaxation, 9 runs (spin-polarised): from 34 s (10 atoms, 245 k-points, 7 steps) to 29 min (40 atoms, 72 k-points, 36 steps) on 16 vCPUs, summing to 67 min.", "Our DFT code, r²SCAN single point with band energies, 4 runs (20 atoms, spin-polarised): from 15 s (48 k-points, bands at 18 k-points) to 3.3 min (140 k-points, bands at 261 k-points) on 16 vCPUs, summing to 5.8 min.", "Our DFT code, r²SCAN+SOC single point with band energies, 2 runs (20 atoms, 48 k-points): 1.7 min (bands at 18 k-points) and 2.1 min (with a search for the band edges over many further k-points) on 16 vCPUs (Intel Xeon).", "Together these used 29 vCPU-hours."]}}